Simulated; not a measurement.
{"formula": "K3ErSc2Te6", "space_group": "C2/m", "property": "refractive index and optical absorption", "method": {"name": "r²SCAN+rVV10 by independent particles, moved to HSE06's gap, without excitons, local fields, phonons or spin–orbit coupling", "program": "our DFT code", "known_error": "We have no test with 4f electrons held in the core, and in our tests on 54 other crystals with direct gaps over 1.2 eV, it missed the refractive index measured below the gap by 3% on average."}, "notes": ["If p, d or f levels of Te form a band edge, spin–orbit coupling mixes them, which can shrink the spread between polarisations. The 4f electrons of Er are held in the core, so every transition from or to them is missing, and the real crystal can absorb light below these onsets.", "The onsets share the error of HSE06's gap. In our tests on six semiconductors with 4f electrons in the core, HSE06's gap was narrower than the measured one, mostly an edge of absorption, by 0.35 eV on average and by up to 0.6.", "The remaining notes are on the crystal's structure and ground state.", "Er is calculated as trivalent, with its 4f electrons held in the core, so their moment and levels are left out. Its PAW file is pslibrary's, regenerated with an added f projector that was set by agreement with VASP.", "The gap in r²SCAN+rVV10 is typically 20 to 30% too narrow, by our tests.", "With spin–orbit coupling a gap in r²SCAN+rVV10 is usually too narrow, so it needn't be nearer the real one than the gap without.", "The ground state's values with spin–orbit coupling are our DFT code's without it, plus the changes that VASP finds in r²SCAN, since our DFT code can't add it with our PAW files that hold 4f electrons in the core."], "caution": "Some of these results are doubtful; see the notes after them.", "structure": {"cell": {"a": 7.494, "b": 12.98, "c": 8.454, "beta": 107.21}, "sites": [["K", "2a", 0, 0, 0], ["K", "4g", 0, 0.3363, 0], ["Er", "2d", 0, 0.5, 0.5], ["Sc", "4h", 0, 0.1671, 0.5], ["Te", "4i", 0.2254, 0, 0.7028], ["Te", "8j", 0.2392, 0.3289, 0.704]], "relaxed_in": "r²SCAN+rVV10", "starting_structure": "a calculated one from the Alexandria database"}, "values": {"refractive_index_at_long_wavelengths": 2.57, "electronic_permittivity": 6.58, "refractive_index_at_589_nm": 2.95, "refractive_index_at_589_nm_by_polarisation": {"perpendicular to the ab plane": 2.63, "along b": 3.09, "along a": 3.1}, "birefringence_at_long_wavelengths": 0.222, "birefringence_at_589_nm": 0.463, "abbe_number": null, "onset_of_direct_absorption_at_1_per_μm_eV": 2.42, "onset_above_band_gap_eV": 0.74, "onset_of_direct_absorption_at_10_per_μm_eV": 2.54, "direct_absorption_at_589_nm_per_μm": 0, "efficiency_of_an_ideal_solar_cell_0.5_μm_thick_by_direct_absorption_percent": 8.9}, "ground_state": {"method": "r²SCAN+rVV10", "program": "our DFT code", "energy_above_hull_meV_per_atom": 3, "magnetic_order_without_4f_moments": "none"}, "notes_on_the_results": {"notes": ["Every transition is moved up by 0.63 eV, which makes the least direct gap 2.42 eV, as in HSE06. The band gap in HSE06 is 1.67 eV, and without phonons nothing is absorbed between the two.", "The transition across r²SCAN+rVV10's least direct gap, at Γ, is allowed: its Kane energy 2|p|²/m is 1.83 eV, as a mean over polarisations. Several states lie at each end, and the Kane energy is summed over those at one end.", "Some polarisation reaches 1 per μm at 2.42 eV, and at 2.79 eV all of them do, a spread of 0.37 eV. The first polarisation lies along a and the last perpendicular to the ab plane, 89° apart.", "Up to 9 eV, the mean ε₂, smoothed by 0.1 eV, has peaks of 8.5 at 3.2 eV, 8.1 at 4.6 eV and 7.9 at 6.8 eV.", "The mean index rises by 0.6521 from 656 to 486 nm, for an Abbe number of 3.0, which doesn't count, since the crystal absorbs at or near those wavelengths.", "Sunlight (AM1.5G) offers 23.3 mA/cm² above the band gap of 1.67 eV, of which a film 500 nm thick on a mirror, with no reflection at its front, absorbs 7.2 by direct transitions. With only the radiative loss of a perfect absorber with that gap, a film's efficiency would be 8.9%. With so indirect a gap a real film also absorbs with a phonon's help, as silicon does, and could be far more efficient.", "Spin–orbit coupling, which is left out, narrows the least direct gap by an estimated 0.29 eV, and may move the onsets by as much.", "The remaining notes are on the crystal's structure and ground state.", "The ground state's band edges weren't searched for again with spin–orbit coupling, so its gap with that may be too wide."]}, "run_times": {"this_property": ["Our DFT code, HSE06 single point with band energies (12 atoms, 45 k-points, bands at 6 k-points): 5.1 min on 16 vCPUs (Intel Xeon).", "Our DFT code, r²SCAN+rVV10 single point with independent-particle optics (12 atoms, 45 k-points, 161 bands, k·p interpolation between the k-points): 2.8 min on 4 vCPUs (Intel Xeon).", "Our DFT code, r²SCAN+rVV10 single point with independent-particle optics (12 atoms, 45 k-points, 1 k-point for the optics, 39 empty bands): 50 s on 4 vCPUs (Intel Xeon).", "Together these used 97 vCPU-minutes."]}}